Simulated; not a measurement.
{"material": "amorphous SiO₂/largely crystalline HfO₂ with an oxide layer of 75% Sn and 25% Sr", "family": "dipole layers between amorphous silica and largely crystalline hafnia", "design": {"dopant": "Sr", "codopant": "Sn", "share": 75}, "added_cations_1e14_per_cm2": {"Sn": 5.44, "Sr": 1.81}, "method": "Learned potentials made this structure. NEP89 quenched the two films, and PET-MAD relaxed them, and then, with every mass set to 25 u, melted the middle of the stack at 5000 K, held it at 3200 K for 4.5 ps, cooled it to 1400 K in 9 ps and then to 100 K, and relaxed it. r²SCAN at 500 eV (PAW, Γ point, dipole correction) then relaxed it for up to 12 steps, towards 0.12 eV/Å. Atoms tagged 0 stayed where the potentials put them, and those tagged 2 moved as one body. The undoped stacks' and crystalline oxides' values were calculated beforehand in the DFT code, with the same PAW files. A threshold shift is the vacuum step of a blank, which is the same stack with a layer of HfO₂, less this stack's.", "check_against_measurements": "This method missed its check: for six elements, differences between mean shifts were 0.32 V off, where 0.25 was allowed and predicting no change gives 0.44. That supports a large change's direction, and not its size. The other quantities are unchecked. No measured shift was compared for Sn. Measured with Sr alone, in other stacks: the most negative of five caps of unknown dose (Kirsch et al., Applied Physics Letters, 2008), whose shifts were 0.25 to 0.6 V in size (Sivasubramani et al., VLSI Symposium 2007).", "limits": "There is no silicon channel, gate metal or fixed charge, and the layer was put at the interface by hand. The potentials have no explicit long-range electrostatics. PET-MAD's energies favour large dipoles more than r²SCAN's do, so it probably exaggerates differences between layers. The slab's free faces can set its gap. The melt's height is fixed by an assumed volume for each oxide, which the added thickness mostly repeats.", "note": "This is one small glass. Its step scatters from glass to glass by 0.6 to 1.2 V, depending on the layer, so only the mean of many is a prediction. A state's shares are as the DFT code divides it among the atoms, and another division would give other shares.", "zero_of_the_shifts": "The blank only adds HfO₂ to HfO₂, which should shift nothing, yet its vacuum step lies 0.26 ± 0.05 V from that of the stack with no layer, for an unknown cause. So the zero of these shifts is unsure by about that much, and those from the blank were mostly more negative than the measured ones.", "threshold_shift_of_all_cells_V": {"mean": -0.288, "standard_error": 0.073, "cells": 123, "mean_from_the_stack_with_no_layer": -0.022}, "r2SCAN": {"vacuum_step_hafnia_less_silica_eV": -1.073, "slab_gap_eV": 1.775, "highest_filled_state_shares": {"O": 0.94, "Si": 0.04, "Hf": 0.0, "Sn": 0.0, "Sr": 0.02}, "lowest_empty_state_shares": {"O": 0.55, "Si": 0.01, "Hf": 0.04, "Sn": 0.41, "Sr": 0.0}, "threshold_shift_V": -0.217, "largest_force_left_eV_per_angstrom": 2.426, "dopants": {"Sn": {"effective_coordination_number": 4.63, "oxygen_bond_angstrom": 2.012, "share_of_its_oxygens_on_Si": 0.38, "share_of_its_oxygens_on_Hf": 0.48}, "Sr": {"effective_coordination_number": 4.67, "oxygen_bond_angstrom": 2.538, "share_of_its_oxygens_on_Si": 0.45, "share_of_its_oxygens_on_Hf": 0.45}}, "Si_O_Si_bridges": 40, "oxygens_on_one_Si": 16, "O_O_bonds": 0}, "structure_from_the_learned_potentials": {"cell_angstrom": [10.5, 10.5, 29.0], "elements": "O Si O Si O O O Si Si Si Si O O O O O O O Si O O O O O O O O Si Si O O O Si Si Si Si O O O O O Si O Si Si O O Si O O O Si Si Si O O Si O O O O O O O O O O Si Si O O Si O O O Hf Hf O O O O Hf Hf O O Hf O O O Hf Hf O Hf O O O O O O Hf Hf Hf O Hf Hf O O O O O O O O O Hf Hf Hf O O O O Hf Hf O O O Hf O O Hf O Hf Hf O Hf O O O O Hf O O O O O O Sn O O O O O Sn O Sn O Sn O Sn Sr O Sn Sr O O O", "tags": "0001110010001000011100110010001011000011000011100001111111001111101111101221112211222212211111211122221112111111111222212222221111212121221222221111111111111111111111", "positions_angstrom": [[5.39, 8.342, 5.678], [2.246, 3.444, 5.762], [2.34, 6.485, 7.746], [2.332, 8.455, 11.544], [10.103, 5.286, 11.444], [8.208, 1.023, 12.713], [1.194, 2.421, 5.044], [0.856, 8.887, 6.26], [7.592, 3.499, 9.596], [4.861, 2.137, 6.376], [2.404, 6.354, 6.117], [0.125, 1.775, 7.369], [10.01, 10.481, 10.109], [1.341, 10.381, 5.823], [5.27, 7.155, 7.993], [6.27, 3.005, 6.388], [5.158, 4.375, 8.236], [3.649, 3.014, 10.124], [0.851, 0.715, 10.75], [6.49, 4.247, 13.231], [3.773, 2.955, 5.469], [7.704, 4.504, 8.272], [5.592, 1.267, 12.089], [4.732, 4.999, 11.302], [3.962, 6.274, 5.748], [1.108, 8.76, 7.858], [2.466, 7.933, 9.992], [6.443, 4.4, 7.241], [5.823, 9.786, 6.291], [7.312, 9.922, 5.702], [7.425, 0.131, 10.348], [1.628, 7.661, 5.522], [6.245, 5.14, 11.914], [5.291, 6.58, 16.304], [0.986, 2.712, 8.349], [5.941, 8.342, 8.849], [6.418, 5.698, 6.249], [5.719, 9.681, 7.92], [1.836, 10.025, 11.319], [1.18, 7.562, 12.258], [4.353, 1.982, 7.927], [0.433, 1.247, 5.866], [5.031, 0.62, 5.818], [8.786, 10.09, 6.255], [1.93, 0.344, 15.105], [5.108, 8.555, 10.214], [3.815, 8.292, 12.294], [1.553, 7.498, 8.759], [9.752, 8.802, 5.992], [9.444, 0.815, 5.403], [1.853, 4.984, 5.426], [3.378, 4.116, 11.265], [0.533, 5.088, 10.132], [5.38, 8.225, 11.761], [3.088, 0.804, 14.049], [0.409, 1.664, 11.97], [6.949, 0.377, 11.922], [6.231, 2.615, 9.681], [0.121, 3.906, 8.996], [8.699, 10.322, 7.871], [7.44, 7.97, 9.211], [7.404, 4.601, 10.827], [3.213, 3.41, 12.706], [0.346, 6.554, 9.37], [1.439, 1.673, 9.541], [2.088, 3.343, 7.36], [2.05, 4.897, 10.742], [8.659, 0.563, 9.365], [4.812, 3.011, 9.045], [8.655, 2.235, 9.451], [9.113, 7.087, 13.568], [5.295, 6.881, 6.391], [5.757, 9.388, 18.58], [7.741, 0.568, 23.952], [7.413, 9.318, 22.138], [4.187, 8.998, 19.7], [7.298, 9.358, 19.79], [6.297, 7.624, 20.363], [10.182, 0.573, 23.901], [4.885, 9.324, 21.942], [8.782, 6.183, 18.825], [3.741, 2.394, 19.891], [1.051, 4.068, 22.427], [2.49, 4.067, 23.954], [4.932, 7.572, 23.9], [8.887, 5.818, 23.527], [7.1, 3.623, 17.342], [7.741, 4.068, 23.956], [2.164, 2.318, 22.14], [0.175, 2.455, 19.531], [9.032, 0.723, 16.47], [1.78, 9.24, 15.041], [9.776, 2.12, 13.555], [8.966, 9.086, 18.972], [2.491, 0.567, 23.953], [6.458, 7.625, 15.76], [0.097, 3.926, 17.303], [6.775, 0.701, 20.362], [7.413, 2.319, 22.14], [3.636, 5.817, 23.528], [3.637, 9.316, 23.527], [6.301, 4.069, 22.429], [8.634, 9.52, 15.636], [5.362, 5.763, 19.742], [10.2, 7.601, 18.613], [2.163, 9.318, 22.139], [3.707, 4.483, 19.72], [0.934, 7.401, 20.283], [10.421, 1.144, 17.854], [1.014, 4.157, 20.331], [0.75, 0.668, 20.277], [6.281, 4.014, 20.259], [2.125, 2.318, 18.788], [3.845, 7.3, 16.157], [6.978, 2.356, 19.018], [1.05, 0.568, 22.428], [8.887, 2.318, 23.529], [10.182, 4.073, 23.898], [10.136, 2.325, 21.943], [8.829, 3.172, 19.223], [7.742, 7.568, 23.953], [1.051, 7.568, 22.425], [8.886, 9.318, 23.528], [2.491, 7.566, 23.952], [10.135, 9.327, 21.942], [10.135, 5.827, 21.942], [1.764, 0.169, 18.416], [7.49, 0.886, 17.687], [8.214, 5.32, 15.703], [2.093, 5.806, 19.74], [2.163, 5.817, 22.139], [1.91, 7.737, 16.368], [6.301, 7.568, 22.428], [5.583, 6.24, 17.888], [6.3, 0.567, 22.427], [5.028, 2.064, 18.511], [7.414, 5.817, 22.141], [10.182, 7.573, 23.898], [3.148, 9.124, 18.054], [3.636, 2.317, 23.529], [4.886, 2.324, 21.945], [4.931, 4.072, 23.9], [4.932, 0.57, 23.9], [4.885, 5.827, 21.944], [0.415, 1.055, 14.843], [3.698, 7.061, 19.956], [8.431, 7.506, 15.434], [6.462, 9.329, 12.358], [0.784, 9.057, 17.643], [1.413, 6.162, 14.963], [8.481, 2.306, 15.207], [1.566, 6.362, 17.945], [6.769, 3.871, 15.297], [5.524, 2.249, 15.09], [4.456, 2.078, 13.46], [5.273, 5.167, 15.522], [8.815, 4.693, 17.591], [0.072, 4.003, 13.93], [0.271, 6.002, 13.316], [5.064, 0.249, 16.714], [2.491, 0.79, 16.564], [1.481, 4.122, 15.783], [8.805, 7.625, 11.007], [6.273, 6.813, 12.016], [10.007, 7.153, 16.58], [3.377, 0.339, 19.975]]}, "structure_after_r2SCAN": {"cell_angstrom": [10.5, 10.5, 29.0], "elements": "O Si O Si O O O Si Si Si Si O O O O O O O Si O O O O O O O O Si Si O O O Si Si Si Si O O O O O Si O Si Si O O Si O O O Si Si Si O O Si O O O O O O O O O O Si Si O O Si O O O Hf Hf O O O O Hf Hf O O Hf O O O Hf Hf O Hf O O O O O O Hf Hf Hf O Hf Hf O O O O O O O O O Hf Hf Hf O O O O Hf Hf O O O Hf O O Hf O Hf Hf O Hf O O O O Hf O O O O O O Sn O O O O O Sn O Sn O Sn O Sn Sr O Sn Sr O O O", "tags": "0001110010001000011100110010001011000011000011100001111111001111101111101221112211222212211111211122221112111111111222212222221111212121221222221111111111111111111111", "positions_angstrom": [[5.39, 8.342, 5.678], [2.246, 3.444, 5.762], [2.34, 6.485, 7.746], [2.261, 8.548, 11.496], [10.099, 5.18, 11.356], [7.913, 1.175, 12.522], [1.194, 2.421, 5.044], [0.856, 8.887, 6.26], [7.562, 3.544, 9.603], [4.861, 2.137, 6.376], [2.404, 6.354, 6.117], [0.125, 1.775, 7.369], [9.907, 10.508, 10.116], [1.341, 10.381, 5.823], [5.27, 7.155, 7.993], [6.27, 3.005, 6.388], [5.158, 4.375, 8.236], [3.597, 3.062, 10.089], [0.736, 0.788, 10.748], [6.435, 4.223, 13.035], [3.773, 2.955, 5.469], [7.704, 4.504, 8.272], [5.272, 1.176, 11.84], [4.711, 5.113, 11.134], [3.962, 6.274, 5.748], [1.108, 8.76, 7.858], [2.452, 7.989, 9.975], [6.443, 4.4, 7.241], [5.823, 9.786, 6.291], [7.312, 9.922, 5.702], [7.312, 0.116, 10.238], [1.628, 7.661, 5.522], [6.198, 5.218, 11.803], [4.96, 6.477, 15.935], [0.986, 2.712, 8.349], [5.941, 8.342, 8.849], [6.418, 5.698, 6.249], [5.719, 9.681, 7.92], [1.721, 10.094, 11.294], [1.056, 7.657, 12.134], [4.353, 1.982, 7.927], [0.433, 1.247, 5.866], [5.031, 0.62, 5.818], [8.786, 10.09, 6.255], [1.521, 0.406, 14.793], [5.085, 8.54, 10.202], [3.72, 8.384, 12.274], [1.553, 7.498, 8.759], [9.752, 8.802, 5.992], [9.444, 0.815, 5.403], [1.853, 4.984, 5.426], [3.347, 4.262, 11.135], [0.52, 5.12, 10.036], [5.298, 8.252, 11.759], [2.642, 0.942, 13.746], [0.202, 1.756, 11.915], [6.712, 0.419, 11.756], [6.198, 2.664, 9.738], [0.121, 3.906, 8.996], [8.699, 10.322, 7.871], [7.434, 7.967, 9.203], [7.398, 4.696, 10.77], [3.096, 3.604, 12.585], [0.3, 6.603, 9.336], [1.404, 1.688, 9.557], [2.088, 3.343, 7.36], [2.058, 5.065, 10.583], [8.581, 0.607, 9.324], [4.793, 3.02, 9.04], [8.609, 2.261, 9.456], [8.937, 7.064, 13.267], [5.295, 6.881, 6.391], [5.215, 9.343, 18.171], [7.119, 0.527, 23.524], [6.79, 9.277, 21.711], [3.658, 8.949, 19.309], [6.749, 9.25, 19.383], [5.633, 7.592, 19.937], [9.559, 0.532, 23.473], [4.262, 9.284, 21.515], [8.168, 6.353, 18.515], [3.169, 2.387, 19.522], [0.428, 4.027, 22.0], [1.868, 4.026, 23.526], [4.309, 7.532, 23.473], [8.264, 5.777, 23.1], [6.468, 3.556, 17.05], [7.118, 4.027, 23.528], [1.541, 2.277, 21.712], [-0.438, 2.44, 19.18], [8.54, 0.614, 16.157], [1.546, 9.283, 14.705], [9.455, 2.234, 13.403], [8.374, 9.16, 18.413], [1.869, 0.526, 23.526], [6.056, 7.54, 15.315], [-0.617, 4.004, 17.248], [6.191, 0.582, 19.943], [6.791, 2.278, 21.712], [3.013, 5.776, 23.101], [3.014, 9.276, 23.1], [5.678, 4.029, 22.001], [8.195, 9.395, 15.275], [4.738, 5.715, 19.34], [9.629, 7.68, 18.202], [1.541, 9.277, 21.711], [3.09, 4.46, 19.261], [0.342, 7.393, 19.811], [9.883, 1.166, 17.508], [0.41, 4.142, 19.928], [0.183, 0.614, 19.871], [5.646, 3.965, 19.831], [1.528, 2.31, 18.456], [3.574, 7.286, 15.889], [6.364, 2.233, 18.686], [0.427, 0.527, 22.0], [8.264, 2.278, 23.101], [9.559, 4.032, 23.47], [9.513, 2.284, 21.516], [8.169, 3.151, 19.003], [7.119, 7.527, 23.525], [0.428, 7.527, 21.998], [8.264, 9.277, 23.1], [1.868, 7.526, 23.524], [9.512, 9.286, 21.514], [9.512, 5.786, 21.514], [1.245, 0.222, 18.059], [6.944, 0.876, 17.277], [7.838, 5.241, 15.544], [1.485, 5.751, 19.35], [1.541, 5.776, 21.711], [1.762, 7.964, 16.193], [5.678, 7.527, 22.0], [5.316, 6.124, 17.51], [5.678, 0.527, 21.999], [4.443, 2.011, 18.143], [6.791, 5.776, 21.714], [9.56, 7.532, 23.47], [2.622, 9.072, 17.599], [3.014, 2.276, 23.102], [4.263, 2.283, 21.517], [4.308, 4.031, 23.472], [4.309, 0.529, 23.472], [4.262, 5.786, 21.516], [-0.047, 0.96, 14.591], [3.085, 7.027, 19.444], [7.972, 7.429, 14.996], [6.35, 9.396, 12.332], [0.252, 9.085, 17.236], [1.213, 6.275, 14.761], [8.117, 2.289, 15.005], [1.033, 6.275, 17.474], [6.424, 3.78, 15.004], [5.213, 2.15, 14.752], [4.114, 2.052, 13.151], [4.908, 5.084, 15.142], [7.99, 4.692, 17.58], [-0.321, 4.186, 13.965], [0.156, 6.093, 13.062], [4.592, 0.252, 16.32], [2.037, 0.843, 16.264], [0.172, 4.979, 15.834], [8.917, 7.978, 10.857], [6.172, 6.862, 12.072], [9.52, 7.012, 16.196], [2.831, 0.29, 19.526]]}, "run_times": ["melt and quench of 2 cells with the learned potential PET-MAD, 64 runs (166 atoms): 2,169 to 5,450 s each on 4 vCPUs (AMD EPYC, Intel Xeon).", "r²SCAN relaxation, 127 runs (166 atoms): 110 to 1,096 s each on 16 vCPUs (AMD EPYC, Intel Xeon).", "HSE06 single point, 4 runs (166 atoms): 696 to 1,161 s each on 16 vCPUs (Intel Xeon)."]}